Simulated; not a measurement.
{"formula": "Cs2NaAlP2", "space_group": "Ibam", "property": "relaxed structure and formation energy", "method": {"name": "r²SCAN+rVV10", "program": "dft"}, "notes": ["A learned potential took the relaxation's first steps, and DFT finished it. No distortion of lower symmetry was looked for, except any that an order of spins or orbitals brings, so the crystal may be unstable against one.", "The hull is built from a list of measured and predicted phases of these elements, in the same method. Most of those were relaxed by a learned potential and then loosely by DFT, which in a few left the potential's cell as it was.", "The formation energy is relative to bcc Cs, bcc Na, fcc Al and black P (measured enthalpies usually start from red P or else from white P, which lies higher).", "Our list of phases has no other structure of this formula, so none was compared.", "The gap in r²SCAN+rVV10 is typically 20 to 30% too narrow, by our tests."], "values": {"formation_energy_eV_per_atom": -0.724, "energy_above_hull_meV_per_atom": 0, "cohesive_energy_eV_per_atom": 2.98, "band_gap_eV": 1.76, "gap_is_direct": false, "least_direct_gap_eV": 2.01, "density_g_per_cm3": 3.68, "volume_Å3_per_atom": 28.41, "magnetic_order": "none", "dimensions_of_bonding": 3, "is_polar": false, "nearest_neighbours_Å": {"Al–P": 2.44, "Na–P": 2.89, "Cs–P": 3.5}, "neighbours": {"Cs": "5 P at 3.50 to 3.89 Å, 2 Na at 3.58 Å and 2 Al at 3.73 Å [1 more P at 4.16 Å]", "Na": "4 P at 2.89 Å [NaP₄, with angles of 91, 113 and 126°]", "Al": "4 P at 2.44 Å [AlP₄ tetrahedron, angles 99 to 116°]", "P": "2 Al at 2.44 Å (81° apart), 2 Na at 2.89 Å and 5 Cs at 3.50 to 3.89 Å"}, "shortest_distances_of_other_pairs_Å": {"Na–Na": 3.18, "Al–Al": 3.18, "Na–Al": 3.35, "Cs–Cs": 3.97}, "lowest_mixture_of_other_formulas": [{"formula": "Cs3Al2P3", "space_group": "P2_1/m", "share_of_atoms": 0.444, "formation_energy_eV_per_atom": -0.757, "structure_is_by_analogy": true}, {"formula": "Cs3AlP2", "space_group": "P2_1/c", "share_of_atoms": 0.333, "formation_energy_eV_per_atom": -0.646, "structure_is_from": "the Materials Project"}, {"formula": "Na3P", "space_group": "P6_3/mmc", "share_of_atoms": 0.222, "formation_energy_eV_per_atom": -0.464, "structure_is_from": "the Materials Project"}], "energy_above_that_mixture_meV_per_atom": -70}, "structure": {"cell": {"a": 6.693, "b": 16.016, "c": 6.361}, "sites": [["Cs", "8j", 0.2256, 0.1764, 0], ["Na", "4a", 0, 0, 0.25], ["Al", "4b", 0.5, 0, 0.25], ["P", "8j", 0.1969, 0.4188, 0]], "relaxed_in": "r²SCAN+rVV10", "before_relaxation": {"source": "a calculated one, made by putting other elements into a structure from the Materials Project or the Crystallography Open Database and relaxing it with the learned potential PET-OMat", "space_group": "Ibam", "cell": {"a": 6.806, "b": 16.609, "c": 6.432}, "sites": [["Cs", "8j", 0.2353, 0.1709, 0], ["Na", "4a", 0, 0, 0.25], ["Al", "4b", 0.5, 0, 0.25], ["P", "8j", 0.196, 0.4211, 0]]}}, "notes_on_the_results": {"notes": ["Through its 4 P, Na shares edges with 2 Na and 2 Al, and corners with 4 Al. Through its 4 P, Al shares edges with 2 Na and 2 Al, and corners with 4 Na. That count leaves out Cs.", "The crystal's strongest bonds, judged by their lengths, formed layers before its relaxation, and now form a three-dimensional network. A bond that joins them, Cs–P, has shortened from 4.16 to 3.89 Å.", "The relaxed crystal is itself among the listed phases, one from OQMD.", "No moments survive from a start with parallel spins.", "The band gap is indirect, from a point near k = (0.4, 0.1, 0) to Γ. The least direct gap lies at a point near k = (0, 0.22, 0). Here k is in the reciprocal axes of the conventional cell."], "on_the_method": {"known_error": "On compounds with a large volume per atom in our tests, it missed measured formation enthalpies by 0.06 eV per atom and volumes by 1.7% on average. Its competing phases and elements may have used any of our builds. Put on one zero, their energies agreed within 0.13 meV per atom in nine of ten, but about one magnetic run in fifty ended in another state."}}, "run_times": {"relaxation_and_ground_state": ["r²SCAN+rVV10 single point, 2 runs (12 atoms): 8 s (32 k-points, spin-polarised) and 11 s (120 k-points) on 4 vCPUs (AMD EPYC).", "r²SCAN+rVV10 relaxation (12 atoms, 32 k-points, 5 steps): 13 s on 4 vCPUs (AMD EPYC).", "r²SCAN+rVV10 single point with band energies (12 atoms, 32 k-points, bands at 61 k-points): 8 s on 16 vCPUs (AMD EPYC).", "r²SCAN+rVV10 single point with band energies, 2 runs (12 atoms, 32 k-points): 7 s (bands at 19 k-points) and 11 s (bands at 15 k-points) on 4 vCPUs (AMD EPYC).", "Together these used 5.5 vCPU-minutes."]}}